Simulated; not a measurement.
{"material": "Si₀.₇₅Ge₀.₂₅/Si₀.₉₃₇₅Sn₀.₀₆₂₅ on Si(001)", "family": "junctions of silicon, germanium and tin", "design": {"substrate": "Si", "face": "001", "first": "Si0.75Ge0.25", "second": "Si0.9375Sn0.0625"}, "junction": "Si₀.₇₅Ge₀.₂₅/Si₀.₉₃₇₅Sn₀.₀₆₂₅ on Si(001)", "substrate": "Si", "face": "001", "method": "VASP. Each layer is strained to the substrate's lattice and relaxed in r²SCAN+rVV10. Its band edges are HSE06's, plus the shift that spin–orbit coupling gives the valence edge in r²SCAN. A superlattice of the two, relaxed in r²SCAN, lines them up. An alloy's conduction edge is the centre of its lowest unfolded valley. Its valence edge comes from the centre of its cell's three top levels, split again by the standard three-band formula, with its parents' calculated splitting under this strain and the cell's own strength of spin–orbit coupling.", "check_against_measurements": {"summary": "Against 19 measured junctions on (001), the barrier for holes missed by 0.10 eV on average, which passed narrowly. Most were measured by only one laboratory each, 17 have pure silicon as one side, and only three differ in tin, by up to 10%. The four barriers for electrons all join silicon to alloys with at most 35% germanium, so those in germanium-rich or tin alloys are unchecked, as are junctions of germanium with its tin alloys, the (110) face and the gaps.", "properties": {"barrier for holes": {"bar": "met", "least_change_taken_as_resolved": "0.2 eV"}, "barrier for electrons": {"bar": "missed, with only four measured junctions against the six needed, though those were 0.05 eV off on average", "least_change_taken_as_resolved": "0.2 eV"}}}, "limits": "The atoms are at rest and the interfaces abrupt. Each layer is taken as coherent and uniform, whether or not it could be grown so. This method's gaps are mostly too small, by up to about 0.3 eV in cubic III–V compounds, 0.5 in cubic II–VI ones and 0.9 in ZnO, so it can close a narrow gap that is really open. Against the centre of the top levels in cells of 256 atoms, in r²SCAN without spin–orbit coupling, an alloy's valence edge was mostly within 0.04 eV, but up to 0.12 too low in alloys of very unlike anions, whose highest, partly localised level lay up to 0.18 above it. The small cell also mixes the valleys, so the conduction edge can lie 0.3 eV above the cell's lowest level, and is then uncertain by about 0.1.", "definition": "A barrier is the step in energy that a carrier meets in passing from the first layer into the second, as the mean of the superlattice's two interfaces. For electrons it is the second layer's conduction edge less the first's, and for holes the first layer's valence edge less the second's.", "barriers_eV": {"HSE06": {"electrons": -0.099, "holes": 0.013}, "HSE06 with spin–orbit coupling": {"electrons": -0.099, "holes": 0.009}}, "alignment_as_calculated": "of type II, with electrons in the second layer and holes in the first, whose edges lie 0.84 eV apart, though its smaller barrier is near enough to zero for the method's error to change the type", "first_layer": {"material": "Si0.75Ge0.25", "cell": "one special quasirandom structure of 32 atoms", "unstrained_a_by_Vegards_law_A": 5.486, "mean_strain_in_plane_percent": -0.98, "strain_along_growth_axis_percent": 0.56, "mean_tensile_stress_in_plane_GPa": -1.6, "mean_bond_lengths_A": {"Ge–Ge": 2.42, "Si–Ge": 2.38, "Si–Si": 2.348}, "band_gap_eV": {"HSE06": 0.975, "HSE06 with spin–orbit coupling": 0.935}, "HSE06_valleys_above_conduction_edge_eV": {"Δ": [0.0, 0.0, 0.12], "X": [0.1, 0.12, 0.21], "L": [0.86, 0.87, 0.86, 0.87], "Γ": [2.13]}, "splitting_of_top_two_valence_bands_from_its_parents_under_this_strain_eV": 0.054, "small_cells_own_highest_level_above_the_valence_edge_eV": -0.001, "structure_before_relaxing": {"cell_A": [[7.682, 0.0, 0.0], [0.0, 7.682, 0.0], [0.0, 0.0, 11.074]], "symbols": ["Si", "Si", "Si", "Ge", "Ge", "Si", "Si", "Si", "Si", "Si", "Si", "Si", "Ge", "Si", "Ge", "Si", "Si", "Si", "Si", "Si", "Ge", "Si", "Si", "Si", "Si", "Ge", "Ge", "Si", "Si", "Ge", "Si", "Si"], "positions_A": [[0.0, 0.0, 0.692], [1.92, 0.0, 2.076], [1.92, 1.92, 3.461], [0.0, 1.92, 4.845], [0.0, 0.0, 6.229], [1.92, 0.0, 7.614], [1.92, 1.92, 8.998], [0.0, 1.92, 10.382], [0.0, 3.841, 0.692], [1.92, 3.841, 2.076], [1.92, 5.762, 3.461], [0.0, 5.762, 4.845], [0.0, 3.841, 6.229], [1.92, 3.841, 7.614], [1.92, 5.762, 8.998], [0.0, 5.762, 10.382], [3.841, 0.0, 0.692], [5.762, 0.0, 2.076], [5.762, 1.92, 3.461], [3.841, 1.92, 4.845], [3.841, 0.0, 6.229], [5.762, 0.0, 7.614], [5.762, 1.92, 8.998], [3.841, 1.92, 10.382], [3.841, 3.841, 0.692], [5.762, 3.841, 2.076], [5.762, 5.762, 3.461], [3.841, 5.762, 4.845], [3.841, 3.841, 6.229], [5.762, 3.841, 7.614], [5.762, 5.762, 8.998], [3.841, 5.762, 10.382]]}, "structure_after_relaxing": {"cell_A": [[7.682, 0.0, 0.0], [0.0, 7.682, 0.0], [0.0, 0.0, 11.033]], "symbols": ["Si", "Si", "Si", "Ge", "Ge", "Si", "Si", "Si", "Si", "Si", "Si", "Si", "Ge", "Si", "Ge", "Si", "Si", "Si", "Si", "Si", "Ge", "Si", "Si", "Si", "Si", "Ge", "Ge", "Si", "Si", "Ge", "Si", "Si"], "positions_A": [[0.004, 0.008, 0.696], [1.928, -0.003, 2.059], [1.948, 1.92, 3.406], [0.002, 1.912, 4.779], [0.003, -0.018, 6.235], [1.925, 0.024, 7.614], [1.925, 1.92, 8.973], [0.011, 1.918, 10.343], [0.024, 3.835, 0.669], [1.924, 3.845, 2.053], [1.925, 5.763, 3.429], [0.031, 5.769, 4.81], [0.024, 3.858, 6.206], [1.948, 3.817, 7.593], [1.928, 5.762, 8.978], [-0.015, 5.765, 10.369], [3.837, 0.003, 0.69], [5.754, 0.023, 2.045], [5.732, 1.9, 3.431], [3.836, 1.936, 4.802], [3.838, 0.006, 6.212], [5.757, -0.003, 7.631], [5.759, 1.901, 8.999], [3.832, 1.914, 10.348], [3.818, 3.839, 0.665], [5.759, 3.816, 2.037], [5.758, 5.783, 3.456], [3.81, 5.745, 4.829], [3.817, 3.833, 6.185], [5.732, 3.844, 7.61], [5.755, 5.782, 9.005], [3.857, 5.769, 10.373]]}}, "second_layer": {"material": "Si0.9375Sn0.0625", "cell": "one special quasirandom structure of 32 atoms", "unstrained_a_by_Vegards_law_A": 5.5, "mean_strain_in_plane_percent": -1.24, "strain_along_growth_axis_percent": 0.89, "mean_tensile_stress_in_plane_GPa": -2.2, "mean_bond_lengths_A": {"Si–Si": 2.35, "Si–Sn": 2.513}, "band_gap_eV": {"HSE06": 0.889, "HSE06 with spin–orbit coupling": 0.846}, "HSE06_valleys_above_conduction_edge_eV": {"Δ": [0.0, 0.0, 0.15], "X": [0.14, 0.12, 0.23], "L": [1.04, 1.06, 1.06, 1.04], "Γ": [2.07]}, "splitting_of_top_two_valence_bands_from_its_parents_under_this_strain_eV": 0.062, "small_cells_own_highest_level_above_the_valence_edge_eV": 0.03, "structure_before_relaxing": {"cell_A": [[7.682, 0.0, 0.0], [0.0, 7.682, 0.0], [0.0, 0.0, 11.129]], "symbols": ["Si", "Si", "Si", "Si", "Si", "Si", "Si", "Si", "Si", "Si", "Si", "Si", "Si", "Si", "Si", "Si", "Si", "Si", "Si", "Si", "Si", "Sn", "Si", "Si", "Si", "Si", "Si", "Si", "Si", "Si", "Si", "Sn"], "positions_A": [[0.0, 0.0, 0.696], [1.92, 0.0, 2.087], [1.92, 1.92, 3.478], [0.0, 1.92, 4.869], [0.0, 0.0, 6.26], [1.92, 0.0, 7.651], [1.92, 1.92, 9.043], [0.0, 1.92, 10.434], [0.0, 3.841, 0.696], [1.92, 3.841, 2.087], [1.92, 5.762, 3.478], [0.0, 5.762, 4.869], [0.0, 3.841, 6.26], [1.92, 3.841, 7.651], [1.92, 5.762, 9.043], [0.0, 5.762, 10.434], [3.841, 0.0, 0.696], [5.762, 0.0, 2.087], [5.762, 1.92, 3.478], [3.841, 1.92, 4.869], [3.841, 0.0, 6.26], [5.762, 0.0, 7.651], [5.762, 1.92, 9.043], [3.841, 1.92, 10.434], [3.841, 3.841, 0.696], [5.762, 3.841, 2.087], [5.762, 5.762, 3.478], [3.841, 5.762, 4.869], [3.841, 3.841, 6.26], [5.762, 3.841, 7.651], [5.762, 5.762, 9.043], [3.841, 5.762, 10.434]]}, "structure_after_relaxing": {"cell_A": [[7.682, 0.0, 0.0], [0.0, 7.682, 0.0], [0.0, 0.0, 11.097]], "symbols": ["Si", "Si", "Si", "Si", "Si", "Si", "Si", "Si", "Si", "Si", "Si", "Si", "Si", "Si", "Si", "Si", "Si", "Si", "Si", "Si", "Si", "Sn", "Si", "Si", "Si", "Si", "Si", "Si", "Si", "Si", "Si", "Sn"], "positions_A": [[0.002, 0.002, 0.692], [1.902, 0.019, 2.108], [1.901, 1.94, 3.468], [0.016, 1.938, 4.826], [0.109, 0.015, 6.114], [1.897, 0.024, 7.591], [1.916, 1.925, 9.017], [0.019, 1.939, 10.433], [0.024, 3.839, 0.718], [1.903, 3.825, 2.11], [1.92, 5.743, 3.444], [0.017, 5.739, 4.826], [0.002, 3.817, 6.218], [1.902, 3.822, 7.6], [1.808, 5.765, 8.906], [0.031, 5.742, 10.426], [3.842, 0.115, 0.794], [5.782, 0.019, 2.108], [5.78, 1.921, 3.492], [3.822, 1.939, 4.828], [3.726, -0.001, 6.142], [5.775, 0.021, 7.607], [5.758, 2.033, 9.127], [3.817, 1.944, 10.442], [3.826, 3.732, 0.822], [5.784, 3.824, 2.11], [5.761, 5.762, 3.468], [3.822, 5.741, 4.828], [3.839, 3.839, 6.244], [5.781, 3.81, 7.608], [5.885, 5.638, 9.017], [3.82, 5.748, 10.427]]}}, "superlattice_before_relaxing": {"cell_A": [[7.682, 0.0, 0.0], [0.0, 7.682, 0.0], [0.0, 0.0, 33.196]], "symbols": ["Si", "Si", "Si", "Ge", "Ge", "Si", "Si", "Si", "Si", "Si", "Si", "Si", "Ge", "Si", "Ge", "Si", "Si", "Si", "Si", "Si", "Ge", "Si", "Si", "Si", "Si", "Ge", "Ge", "Si", "Si", "Ge", "Si", "Si", "Si", "Si", "Si", "Ge", "Si", "Si", "Si", "Si", "Si", "Si", "Si", "Si", "Si", "Ge", "Ge", "Si", "Si", "Si", "Si", "Si", "Si", "Si", "Si", "Si", "Si", "Si", "Si", "Si", "Si", "Si", "Si", "Si", "Si", "Si", "Si", "Si", "Si", "Sn", "Si", "Si", "Si", "Si", "Si", "Si", "Si", "Si", "Si", "Sn", "Si", "Si", "Si", "Si", "Si", "Si", "Si", "Si", "Si", "Si", "Si", "Si", "Si", "Si", "Si", "Si"], "positions_A": [[0.004, 0.008, 0.696], [1.928, 7.679, 2.059], [1.948, 1.92, 3.406], [0.002, 1.912, 4.779], [0.003, 7.664, 6.235], [1.925, 0.024, 7.614], [1.925, 1.92, 8.973], [0.011, 1.918, 10.343], [0.024, 3.835, 0.669], [1.924, 3.845, 2.053], [1.925, 5.763, 3.429], [0.031, 5.769, 4.81], [0.024, 3.858, 6.206], [1.948, 3.817, 7.593], [1.928, 5.762, 8.978], [7.667, 5.765, 10.369], [3.837, 0.003, 0.69], [5.754, 0.023, 2.045], [5.732, 1.9, 3.431], [3.836, 1.936, 4.802], [3.838, 0.006, 6.212], [5.757, 7.679, 7.631], [5.759, 1.901, 8.999], [3.832, 1.914, 10.348], [3.818, 3.839, 0.665], [5.759, 3.816, 2.037], [5.758, 5.783, 3.456], [3.81, 5.745, 4.829], [3.817, 3.833, 6.185], [5.732, 3.844, 7.61], [5.755, 5.782, 9.005], [3.857, 5.769, 10.373], [0.004, 0.008, 11.729], [1.928, 7.679, 13.092], [1.948, 1.92, 14.44], [0.002, 1.912, 15.812], [0.024, 3.835, 11.703], [1.924, 3.845, 13.086], [1.925, 5.763, 14.462], [0.031, 5.769, 15.843], [3.837, 0.003, 11.723], [5.754, 0.023, 13.078], [5.732, 1.9, 14.464], [3.836, 1.936, 15.835], [3.818, 3.839, 11.698], [5.759, 3.816, 13.07], [5.758, 5.783, 14.489], [3.81, 5.745, 15.862], [0.002, 0.002, 17.241], [1.902, 0.019, 18.658], [1.901, 1.94, 20.018], [0.016, 1.938, 21.375], [0.109, 0.015, 22.663], [1.897, 0.024, 24.141], [1.916, 1.925, 25.566], [0.019, 1.939, 26.983], [0.024, 3.839, 17.268], [1.903, 3.825, 18.66], [1.92, 5.743, 19.993], [0.017, 5.739, 21.376], [0.002, 3.817, 22.768], [1.902, 3.822, 24.15], [1.808, 5.765, 25.456], [0.031, 5.742, 26.975], [3.842, 0.115, 17.344], [5.782, 0.019, 18.657], [5.78, 1.921, 20.042], [3.822, 1.939, 21.378], [3.726, 7.681, 22.691], [5.775, 0.021, 24.156], [5.758, 2.033, 25.677], [3.817, 1.944, 26.992], [3.826, 3.732, 17.372], [5.784, 3.824, 18.659], [5.761, 5.762, 20.018], [3.822, 5.741, 21.378], [3.839, 3.839, 22.794], [5.781, 3.81, 24.157], [5.885, 5.638, 25.566], [3.82, 5.748, 26.976], [0.002, 0.002, 28.339], [1.902, 0.019, 29.755], [1.901, 1.94, 31.115], [0.016, 1.938, 32.473], [0.024, 3.839, 28.365], [1.903, 3.825, 29.757], [1.92, 5.743, 31.091], [0.017, 5.739, 32.473], [3.842, 0.115, 28.441], [5.782, 0.019, 29.755], [5.78, 1.921, 31.139], [3.822, 1.939, 32.475], [3.826, 3.732, 28.469], [5.784, 3.824, 29.757], [5.761, 5.762, 31.115], [3.822, 5.741, 32.475]]}, "superlattice_after_relaxing": {"cell_A": [[7.682, 0.0, 0.0], [0.0, 7.682, 0.0], [0.0, 0.0, 33.196]], "symbols": ["Si", "Si", "Si", "Ge", "Ge", "Si", "Si", "Si", "Si", "Si", "Si", "Si", "Ge", "Si", "Ge", "Si", "Si", "Si", "Si", "Si", "Ge", "Si", "Si", "Si", "Si", "Ge", "Ge", "Si", "Si", "Ge", "Si", "Si", "Si", "Si", "Si", "Ge", "Si", "Si", "Si", "Si", "Si", "Si", "Si", "Si", "Si", "Ge", "Ge", "Si", "Si", "Si", "Si", "Si", "Si", "Si", "Si", "Si", "Si", "Si", "Si", "Si", "Si", "Si", "Si", "Si", "Si", "Si", "Si", "Si", "Si", "Sn", "Si", "Si", "Si", "Si", "Si", "Si", "Si", "Si", "Si", "Sn", "Si", "Si", "Si", "Si", "Si", "Si", "Si", "Si", "Si", "Si", "Si", "Si", "Si", "Si", "Si", "Si"], "positions_A": [[-0.002, -0.009, 0.697], [1.938, 7.673, 2.039], [1.953, 1.92, 3.387], [0.001, 1.914, 4.762], [0.003, 7.667, 6.235], [1.925, 0.027, 7.624], [1.925, 1.922, 8.989], [0.012, 1.92, 10.363], [0.031, 3.853, 0.654], [1.932, 3.853, 2.036], [1.933, 5.764, 3.423], [0.033, 5.77, 4.804], [0.026, 3.857, 6.205], [1.949, 3.814, 7.601], [1.929, 5.76, 8.992], [7.667, 5.763, 10.39], [3.844, -0.004, 0.651], [5.745, 0.011, 2.034], [5.728, 1.905, 3.406], [3.838, 1.938, 4.794], [3.839, 0.01, 6.217], [5.758, 7.681, 7.644], [5.758, 1.901, 9.018], [3.83, 1.914, 10.372], [3.812, 3.848, 0.62], [5.752, 3.83, 2.009], [5.751, 5.781, 3.456], [3.809, 5.744, 4.837], [3.817, 3.831, 6.19], [5.732, 3.843, 7.621], [5.754, 5.782, 9.024], [3.856, 5.769, 10.399], [0.008, 0.009, 11.746], [1.92, 7.68, 13.129], [1.941, 1.92, 14.486], [0.001, 1.91, 15.887], [0.024, 3.833, 11.733], [1.922, 3.843, 13.124], [1.917, 5.762, 14.503], [0.024, 5.769, 15.902], [3.832, 0.005, 11.755], [5.762, 0.027, 13.097], [5.739, 1.888, 14.506], [3.838, 1.909, 15.878], [3.817, 3.837, 11.731], [5.76, 3.812, 13.111], [5.765, 5.796, 14.514], [3.817, 5.77, 15.887], [0.01, -0.024, 17.296], [1.931, -0.007, 18.653], [1.935, 1.954, 19.958], [0.018, 1.944, 21.301], [0.109, 0.029, 22.626], [1.89, 0.029, 24.124], [1.915, 1.926, 25.558], [0.023, 1.945, 26.978], [-0.009, 3.863, 17.265], [1.931, 3.845, 18.581], [1.927, 5.724, 19.983], [0.019, 5.733, 21.361], [0.001, 3.803, 22.739], [1.896, 3.816, 24.135], [1.805, 5.764, 25.439], [0.034, 5.737, 26.969], [3.83, -0.005, 17.262], [5.75, -0.012, 18.636], [5.746, 1.921, 19.989], [3.82, 1.944, 21.365], [3.722, 7.684, 22.68], [5.78, 0.025, 24.143], [5.759, 2.037, 25.675], [3.813, 1.952, 26.991], [3.849, 3.842, 17.229], [5.749, 3.85, 18.63], [5.752, 5.758, 20.022], [3.818, 5.734, 21.38], [3.84, 3.834, 22.791], [5.786, 3.804, 24.145], [5.888, 5.633, 25.556], [3.817, 5.742, 26.973], [0.001, 0.003, 28.323], [1.897, 0.023, 29.737], [1.888, 1.9, 31.152], [0.005, 1.909, 32.539], [0.037, 3.839, 28.375], [1.894, 3.821, 29.813], [1.916, 5.784, 31.11], [0.001, 5.776, 32.486], [3.845, 0.119, 28.434], [5.79, 0.025, 29.747], [5.797, 1.921, 31.147], [3.838, 1.912, 32.473], [3.812, 3.731, 28.491], [5.791, 3.82, 29.755], [5.769, 5.766, 31.097], [3.842, 5.773, 32.462]]}, "run_times": ["r²SCAN+rVV10 relaxation of a strained layer in VASP, 2 runs (32 atoms): 824 to 1,002 s each on 16 vCPUs (Intel Xeon).", "r²SCAN and HSE06 levels of a strained layer in VASP, 2 runs (32 atoms): 352 to 1,385 s each on 16 vCPUs (AMD EPYC, Intel Xeon).", "r²SCAN levels of a strained layer, without and with spin–orbit coupling, in VASP, 2 runs (32 atoms): 290 to 451 s each on 16 vCPUs (Intel Xeon).", "r²SCAN relaxation of the superlattice in VASP (96 atoms): 504 s on 60 vCPUs (AMD EPYC)."]}